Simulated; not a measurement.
{"formula": "Ni12Sn3Te", "space_group": "P4/mmm", "property": "plasma frequency and Fermi velocity", "method": {"name": "r²SCAN", "program": "The DFT code and BoltzTraP2 26.3.1", "known_error": "In our tests on 28 metals, its plasma frequencies missed the measured ones by 13% in the median and were mostly too high, most of all in the magnets Fe and FeSn, at 1.7 and 2.6 times the measured."}, "notes": ["BoltzTraP2 interpolated the bands from 275 irreducible k-points. The sums over the Fermi surface are at 300 K, without spin–orbit coupling. The plasma frequency is Drude's, unscreened. All electrons are taken to have one mean free path λ, which isn't calculated. Correlations that make electrons heavier are left out."], "values": {"plasma_frequency_eV": 2.41, "rms_fermi_velocity_1e5_m_per_s": 2.54, "resistivity_times_mean_free_path_1e-16_ohm_m2": 22.8, "lowest_plasma_frequency_eV": 1.5, "highest_plasma_frequency_eV": 2.76, "resistivity_times_mean_free_path_along_best_axis_1e-16_ohm_m2": 17.2, "resistivity_times_mean_free_path_along_worst_axis_1e-16_ohm_m2": 66.1}, "structure": {"cell": {"a": 3.696, "c": 14.752}, "sites": [["Ni", "1a", 0, 0, 0], ["Ni", "1b", 0, 0, 0.5], ["Ni", "2g", 0, 0, 0.2515], ["Ni", "4i", 0, 0.5, 0.1249], ["Ni", "4i", 0, 0.5, 0.3752], ["Sn", "1c", 0.5, 0.5, 0], ["Sn", "2h", 0.5, 0.5, 0.2482], ["Te", "1d", 0.5, 0.5, 0.5]], "relaxed_in": "r²SCAN", "starting_structure": "a calculated one from the Alexandria database"}, "ground_state": {"method": "r²SCAN", "program": "dft", "energy_above_hull_meV_per_atom": 61, "magnetic_order": "none"}, "notes_on_the_results": {"notes": ["The plasma frequency is 2.76 eV in the ab plane and 1.50 along c, with a root mean square of 2.41. On their own k-mesh, these sums have 0.44 states per eV and atom at the Fermi level.", "The resistivity times λ is 17.2 × 10⁻¹⁶ Ω m² in the ab plane and 66.1 along c, with a harmonic mean of 22.8."]}, "run_times": {"this_property": ["r²SCAN single point with band energies, 5 runs (16 atoms, 256 k-points): from 17 s (bands at 110 k-points) to 43 s (bands at 320 k-points) on 16 vCPUs, summing to 2.2 min.", "BoltzTraP2, band interpolation and Boltzmann transport, 3 runs (16 atoms, 14 bands): from 4 s (56 irreducible k-points) to 5 s (275 irreducible k-points) on 4 vCPUs (AMD EPYC), summing to 13 s.", "Together these used 36 vCPU-minutes."]}}